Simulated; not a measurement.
{"formula": "Ca2CoNbO6", "space_group": "P2_1/c", "property": "refractive index and optical absorption", "method": {"name": "r²SCAN+U by independent particles, moved to HSE06's gap, without excitons, local fields, phonons or spin–orbit coupling", "program": "dft"}, "notes": ["The onsets share the error of HSE06's gap. In our tests on eight compounds of Cr, Fe, Co or Ni without moments, HSE06's gap was always wider than the measured one, by 0.5 to 2.3 eV, about as much as it lay above plain r²SCAN's.", "The remaining notes are on the crystal's structure and ground state.", "In a compound of low-spin Fe, Co or Ni without moments, the gap in r²SCAN+U can be too wide as well as too narrow."], "caution": "Some of these results are doubtful; see the notes after them.", "structure": {"cell": {"a": 5.351, "b": 5.419, "c": 9.276, "beta": 124.98}, "sites": [["Ca", "4e", 0.2398, 0.0404, 0.7484], ["Co", "2a", 0, 0, 0], ["Nb", "2d", 0.5, 0, 0.5], ["O", "4e", 0.1682, 0.2147, 0.4623], ["O", "4e", 0.2465, 0.7079, 0.461], ["O", "4e", 0.3198, 0.0164, 0.2459]], "relaxed_in": "r²SCAN+U (U = 2.3 eV on Co)", "starting_structure": "a calculated one from the Alexandria database"}, "values": {"refractive_index_at_long_wavelengths": 2.25, "electronic_permittivity": 5.04, "refractive_index_at_589_nm": 2.33, "refractive_index_at_589_nm_by_polarisation": {"at 8° from c": 2.32, "nearly perpendicular to the bc plane": 2.33, "along b": 2.34}, "birefringence_at_long_wavelengths": 0.01, "birefringence_at_589_nm": 0.013, "abbe_number": 19, "onset_of_direct_absorption_at_1_per_μm_eV": 3.77, "onset_above_band_gap_eV": 0.2, "onset_of_direct_absorption_at_10_per_μm_eV": 4.19, "direct_absorption_at_589_nm_per_μm": 0, "efficiency_of_an_ideal_solar_cell_0.5_μm_thick_by_direct_absorption_percent": 0.4}, "ground_state": {"method": "r²SCAN+U", "program": "dft", "energy_above_hull_meV_per_atom": 20, "magnetic_order": "none"}, "notes_on_the_results": {"notes": ["The shift to HSE06's gap, of 1.24 eV, is probably set by d or f levels. It would then be false for the other transitions, and this spectrum far from the real one.", "Every transition is moved up by 1.24 eV, which makes the least direct gap 3.61 eV, as in HSE06. The band gap in HSE06 is 3.57 eV, and without phonons nothing is absorbed between the two.", "The transition across r²SCAN+U's least direct gap, at Γ, is forbidden or nearly so: its Kane energy 2|p|²/m is under 0.01 eV. The first transition at that point whose mean Kane energy is 1 eV or more lies 0.66 eV higher.", "The polarisations' onsets lie close together: their spread, from where one reaches 1 per μm to where all do, is 0.05 eV.", "Up to 11 eV, the mean ε₂, smoothed by 0.1 eV, has peaks of 5.7 at 4.6 eV and 10 at 6.4 eV.", "If this gap lies between the filled and the empty d levels of Co, HSE06 may overstate it, since in pyrite it sets such levels over 1 eV farther apart than GW does (Zhang and Jiang, 2021, Front. Chem. 9, 747972). The onsets would then be too high, and the index too low."], "on_the_method": {"known_error": "In our test on pyrite, in which so large a shift was set by d levels, this method put the edge of absorption over 1 eV too high."}}, "run_times": {"this_property": ["HSE06 single point with band energies (20 atoms, 54 k-points, bands at 8 k-points): 31 s on 16 vCPUs (AMD EPYC).", "r²SCAN+U single point with independent-particle optics (20 atoms, 200 k-points, 100-point k-mesh for the optics, 178 bands, k·p interpolation between the k-points): 47 s on 16 vCPUs (AMD EPYC).", "r²SCAN+U single point with independent-particle optics (20 atoms, 200 k-points, 1 k-point for the optics, 68 empty bands): 26 s on 16 vCPUs (AMD EPYC).", "Together these used 28 vCPU-minutes."]}}